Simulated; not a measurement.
{"formula": "RbAgCuCl5", "space_group": "C2/c", "property": "electric field gradients and quadrupole couplings", "method": {"name": "r²SCAN+U+rVV10 (U = 3 eV on Cu)", "program": "dft", "known_error": "In our tests on 74 crystals, none a known magnet or with a U, 83 quadrupole couplings lay typically 10% from the measured ones, but small ones can be far off, and in four salts with nearly degenerate d orbitals Fe's Mössbauer splittings were mostly 1.6 to 3 times too large."}, "notes": ["The gradients are for atoms at rest. Vzz is the tensor's principal value of largest size. A coupling is the size of eQVzz/h, for the isotope's tabulated quadrupole moment Q (Stone, IAEA, INDC(NDS)-0833, 2021). A site's number counts its element's sites in the structure's order.", "The gradients are those of the magnetic state, whose order, uneven filling of the orbitals or slight distortion can give a site a gradient or an asymmetry that the structure's symmetry forbids. Where it makes a site's atoms differ, the largest is given. An NQR line leaves out the hyperfine field of that order, which would split it.", "The remaining notes are on the crystal's structure and ground state.", "In our tests on five chlorides and bromides, the gap in r²SCAN with a U was up to 1.5 eV too narrow.", "r²SCAN+U+rVV10 can choose the wrong magnetic order, or give one to a crystal that really has none.", "Where Cu is beyond divalent, the gap and the moments can be false: r²SCAN with a U gave both to LaCuO₃, whose films are paramagnetic metals (Wang et al., arXiv:2504.07369, 2025)."], "caution": "The crystal's structure or ground state is in some doubt; see the notes after the results.", "structure": {"cell": {"a": 7.555, "b": 12.791, "c": 9.14, "beta": 110.46}, "sites": [["Rb", "4e", 0, 0.3288, 0.25], ["Ag", "4a", 0, 0, 0], ["Cu", "4e", 0, 0.6636, 0.25], ["Cl", "4e", 0, 0.0676, 0.25], ["Cl", "8f", 0.0538, 0.2231, 0.5867], ["Cl", "8f", 0.1638, 0.4542, 0.9362]], "relaxed_in": "r²SCAN+U+rVV10 (U = 3 eV on Cu)", "starting_structure": "a calculated one from the Alexandria database"}, "values": {"sites": {"Rb": {"Vzz_1e21_V_per_m2": 2.15, "asymmetry": 0.71, "isotope": "87Rb", "quadrupole_coupling_size_MHz": 6.93, "highest_NQR_line_MHz": 3.75}, "Ag": {"Vzz_1e21_V_per_m2": -6.98, "asymmetry": 0.2}, "Cu": {"Vzz_1e21_V_per_m2": -14.3, "asymmetry": 0.01, "Vzz_axis": "at 71° to its shortest bond (to Cl)", "isotope": "63Cu", "quadrupole_coupling_size_MHz": 76.2, "highest_NQR_line_MHz": 38.1}, "Cl1": {"Vzz_1e21_V_per_m2": 23.1, "asymmetry": 0.34, "isotope": "35Cl", "quadrupole_coupling_size_MHz": 45.7, "highest_NQR_line_MHz": 23.3}, "Cl2": {"Vzz_1e21_V_per_m2": 15.4, "asymmetry": 0.1, "isotope": "35Cl", "quadrupole_coupling_size_MHz": 30.5, "highest_NQR_line_MHz": 15.3}, "Cl3": {"Vzz_1e21_V_per_m2": 18.3, "asymmetry": 0.51, "isotope": "35Cl", "quadrupole_coupling_size_MHz": 36.2, "highest_NQR_line_MHz": 18.8}}}, "ground_state": {"method": "r²SCAN+U+rVV10", "program": "dft", "energy_above_hull_meV_per_atom": 87, "magnetic_order": "antiferromagnetic"}, "notes_on_the_results": {"notes": ["By Löwdin's projections, Cu's d orbitals hold 9.43 electrons, and dxy + dx²−y² − (dxz + dyz)/2 − dz² is −0.52, with z along the axis of Vzz. These counts move charge from anions to cations, so they compare only between sites with like neighbours, and to about 0.03 electron. A positive imbalance makes Vzz more positive, but uneven p orbitals, which aren't counted, often outweigh it.", "The remaining notes are on the crystal's structure and ground state.", "The electrons with a U may settle in several states, and this is the lowest that a search found in this cell."]}, "run_times": {"this_property": ["r²SCAN+U+rVV10 single point with electric field gradients (32 atoms, 120 k-points, spin-polarised): 5.3 min on 16 vCPUs (Intel Xeon).", "r²SCAN+U+rVV10 single point (32 atoms, 120 k-points, spin-polarised): 6.4 min on 16 vCPUs (Intel Xeon).", "Together these used 3.1 vCPU-hours."]}}